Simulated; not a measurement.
{"formula": "Tl4BrCl3", "space_group": "Pmmm", "property": "band gap", "method": {"name": "HSE06, without phonons or spin–orbit coupling, but for the values that name the coupling", "program": "dft", "known_error": "In our tests on ten halides of Tl or Pb, HSE06 without spin–orbit coupling missed the measured gap by 0.3 eV on average, either way."}, "notes": ["The change that spin–orbit coupling makes to the gap is from HSE06 made self-consistent with it.", "In our tests on five halides of Tl or Pb, HSE06's gap with the coupling was 0.4 to 1.0 eV narrower than the measured one.", "Coordinates of k are in the reciprocal axes of the conventional cell."], "structure": {"cell": {"a": 3.839, "b": 5.429, "c": 10.822}, "sites": [["Tl", "1a", 0, 0, 0], ["Tl", "1c", 0, 0, 0.5], ["Tl", "2r", 0, 0.5, 0.2575], ["Br", "1f", 0.5, 0.5, 0], ["Cl", "1h", 0.5, 0.5, 0.5], ["Cl", "2s", 0.5, 0, 0.2532]], "relaxed_in": "r²SCAN+rVV10", "starting_structure": "a calculated one from the Materials Project"}, "values": {"band_gap_eV": 2.47, "gap_type": "direct", "valence_top_at": "zone-boundary point k = (0, 0.5, 0)", "conduction_bottom_at": "zone-boundary point k = (0, 0.5, 0)", "least_direct_gap_eV": 2.47, "band_gap_with_spin_orbit_eV": 1.92, "gap_type_with_spin_orbit": "indirect", "least_direct_gap_with_spin_orbit_eV": 2.09}, "ground_state": {"method": "r²SCAN+rVV10", "program": "dft", "energy_above_hull_meV_per_atom": 4, "band_gap_eV": 2.13, "band_gap_with_spin_orbit_eV": 1.51, "magnetic_order": "none"}, "notes_on_the_results": {"notes": ["The remaining notes are on the crystal's structure and ground state.", "An estimate puts this formula's other structure higher. It rests on a stored DFT result in the DFT code's r²SCAN, shifted by a fit to the scale of the DFT code's r²SCAN+rVV10. Only the shift depends on a structure that a learned potential relaxed."]}, "run_times": {"this_property": ["HSE06 single point (8 atoms, 64 k-points): 11 s on 16 vCPUs (AMD EPYC).", "HSE06 single point with band energies (8 atoms, 30 k-points, bands at 2 k-points): 10 s on 16 vCPUs (AMD EPYC).", "HSE06+SOC single point with band energies (8 atoms, 30 k-points, bands at 2 k-points): 72 s on 16 vCPUs (Intel Xeon).", "Together these used 25 vCPU-minutes."]}}